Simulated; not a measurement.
{"formula": "BiNiO3", "space_group": "R3", "property": "magnetic ground state among collinear orders", "method": {"name": "r²SCAN+U (U = 2.4 eV on Ni)", "program": "dft", "known_error": "On oxides and halides with a U in our tests, it told rightly whether a magnet has a net moment or is an antiferromagnet in 158 of 184, missed measured ordered moments by 0.3 μB on average, and gave an order to 10 of 11 that really have none. Its competing phases and elements may have used any of our builds. Put on one zero, their energies agreed within 0.13 meV per atom in nine of ten, but about one magnetic run in fifty ended in another state."}, "notes": ["The moments are spins alone, and a site's is that within a sphere whose radius is about 0.4 of its atom's shortest bond.", "A label such as Ni1 counts that element's sites, in the structure's order.", "The values with spin–orbit coupling rest on a further run, with no atom moved and the spins started along c. All the others leave it out.", "The polarisation is averaged over about 0.1 eV.", "The crystal's structure is within 0.1 Å of space group R3c."], "caution": "Some of these results are doubtful; see the notes after them.", "structure": {"cell": {"a": 5.478, "c": 13.364}, "sites": [["Bi", "3a", 0, 0, 0], ["Bi", "3a", 0, 0, 0.4988], ["Ni", "3a", 0, 0, 0.2258], ["Ni", "3a", 0, 0, 0.7226], ["O", "9b", 0.1079, 0.7627, 0.7962], ["O", "9b", 0.1117, 0.3565, 0.298]], "relaxed_in": "r²SCAN+U (U = 2.4 eV on Ni)", "starting_structure": "a calculated one from the Materials Project"}, "values": {"magnetic_order": "ferromagnetic", "kind_of_order_is_decided_in_this_method": false, "net_moment_μB_per_formula_unit": 1.0, "magnetisation_T": 0.2, "site_moments_μB": {"Ni1": 1.42, "Ni2": 1.03, "O1": -0.09, "O2": -0.09}, "spin_polarisation_at_fermi_level_percent": 100, "whole_band_gap_of_the_insulating_spin_eV": 2.02, "with_spin_orbit": {"sizes_of_spin_moments_μB": {"Ni": {"from": 1.04, "to": 1.42}}, "net_spin_moment_μB_per_formula_unit": 1.0}, "without_it_on_the_same_k_points": {"sizes_of_spin_moments_μB": {"Ni": {"from": 1.04, "to": 1.42}}, "net_spin_moment_μB_per_formula_unit": 1.0}, "list_of_orders": [{"order": "parallel spins", "energy_meV_per_magnetic_atom": 0}, {"order": "spins opposed in 1/6 of the Ni–Ni pairs at 3.87 Å and 1/3 at 5.47 Å", "energy_meV_per_magnetic_atom": 33}, {"order": "spins opposed in half of the Ni–Ni pairs at 3.87 Å and 1/3 at 5.47 Å", "energy_meV_per_magnetic_atom": 89}, {"order": "spins opposed in 1/3 of the Ni–Ni pairs at 3.87 Å and 2/3 at 5.47 Å", "energy_meV_per_magnetic_atom": 90}]}, "ground_state": {"method": "r²SCAN+U", "program": "dft", "energy_above_hull_meV_per_atom": 75}, "notes_on_the_results": {"notes": ["A second start reached a lower form with another magnetic state, so the kind of order isn't decided.", "By their coarse meshes of k-points, the list's energies can be several meV off.", "Started from a learned potential's guess instead, DFT relaxes the crystal into another form, with space group R3 and 12.31 Å³ per atom, which is 38 meV per atom lower. That form is ferrimagnetic, with moments of up to 1.67 μB within atomic spheres.", "Another structure of this formula, one from the Materials Project in space group P2_1/m, lies 42 meV per atom below the crystal.", "The pairs that O bridges at over 140° are Ni–O–Ni at 3.84 Å (156°) and 3.89 Å (157°).", "This is the lowest state found from eight collinear starts. The list's distances and energies, per Ni, are from rougher runs with fewer k-points, on the structure relaxed from parallel spins. With the two compared states relaxed and with the full k-points, the best other state of short period (spins opposed in 1/3 of the pairs at 3.87 Å and 2/3 at 5.47 Å) lies 42 meV per Ni higher. An order that turns over less often, as with two layers up and two down, or unevenly, as with one spin in four, lies closer to parallel spins, at +33 meV per Ni in the rougher runs, but isn't counted as the best other state. The list leaves out further states, from +95 up.", "The Ni ions lie on a symmetry axis and, by a rough count from the net moment, may have their d level partly filled, and no run started from a Jahn–Teller distortion that alternates from ion to ion. So r²SCAN+U could have missed a gap that needs such a distortion, or an order of the orbitals or charges.", "The electrons with a U may settle in several states, and this is the lowest that a search found in this cell.", "It is a half-metal, with its gap in the minority spin.", "The crystal comes out as a metal with its U, which suits insulators: a U favours moments, and an order of charges or orbitals that would open a gap can be missed."]}}